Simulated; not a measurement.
{"formula": "Y4Sc2Zn3C3", "space_group": "C2/c", "property": "orbital make-up of the electronic states", "method": {"name": "r²SCAN, with Löwdin's projections of the states", "program": "our DFT code", "known_error": "In our tests on 61 crystals, our DFT code and VASP agreed within 0.05 eV on a centre and 1 point on a share nine times in ten, but another choice of orbitals often changes a share by 10 to 60% of itself, and typically moves a centre by 0.1 eV, or by 0.3 for an early metal's d and 0.7 for a metal's p."}, "notes": ["Our DFT code projects the states on free atoms' orbitals, made orthogonal by Löwdin's method, and our own script averages over energy, so counts and shares are approximate.", "A shell's centre is the mean energy of the middle 80% of its filled states, over all its element's atoms, and its marks are the means around their 10% and 90% points. Its count includes its share of the bonds, so a formally empty shell has one too.", "In our tests against measurement (in arXiv:1505.05245 and arXiv:2007.11150), r²SCAN put the d states of Zn and Cd 1.6 to 3.2 eV too high.", "Energies are from the Fermi level, and states are counted down to −17 eV. A shell may have gaps between its marks, so its centre is a mean and needn't be a level. Weight in a distant band can pull a mark far out, and the centre too.", "Densities of states are of both spins, and are converged to about 5%, except beside narrow peaks and in dips. Those at the Fermi level are averaged over about 0.1 eV, so beside a steep edge they take in its tail.", "The rest of the states lies in shells that aren't named, such as most elements' outer s, or in no orbital, as between the atoms. Most metals' empty p shells aren't projected on, so their neighbours' counts and shares take in part of that weight.", "The d shells of Y and Sc are wide enough to take in part of the neighbours' states, so their weight in the filled states and at the Fermi level can be too high."], "structure": {"cell": {"a": 10.582, "b": 6.11, "c": 14.763, "beta": 103.71}, "sites": [["Y", "8f", 0.1164, 0.0797, 0.1003], ["Y", "8f", 0.2154, 0.085, 0.3998], ["Sc", "8f", 0.062, 0.4136, 0.9281], ["Zn", "4e", 0, 0.3428, 0.25], ["Zn", "8f", 0.1206, 0.2947, 0.7501], ["C", "4c", 0.25, 0.25, 0], ["C", "8f", 0.0813, 0.2556, 0.4996]], "relaxed_in": "r²SCAN", "starting_structure": "a calculated one from the Open Quantum Materials Database"}, "values": {"filled_shells": {"Y 4d": {"electrons_per_atom": 2.1, "centre_eV": null, "lower_mark_eV": null, "upper_mark_eV": -0.3}, "Sc 3d": {"electrons_per_atom": 1.8, "centre_eV": null, "lower_mark_eV": null, "upper_mark_eV": -0.3}, "Zn 3d": {"electrons_per_atom": 10.0, "centre_eV": -7.22, "lower_mark_eV": -7.6, "upper_mark_eV": -6.9}, "C 2p": {"electrons_per_atom": 3.4, "centre_eV": -2.06, "lower_mark_eV": -3.2, "upper_mark_eV": -1.3}}, "states_at_the_fermi_level_per_eV_per_atom": 0.62, "mean_states_per_eV_per_atom_in_ranges_from_the_fermi_level": {"−1.5 to 0 eV": 0.47, "−0.3 to 0 eV": 0.53, "0 to 0.3 eV": 0.53, "0 to 1.5 eV": 0.56}, "shares_at_the_fermi_level_percent": {"Y 4d": 47, "Sc 3d": 25, "C 2p": 4, "the rest": 23}, "states_at_the_fermi_level_per_eV_per_atom_of_its_element": {"Y 4d": 0.88, "Sc 3d": 0.93, "Zn 3d": 0.01, "C 2p": 0.1}}, "ground_state": {"method": "r²SCAN", "program": "our DFT code", "energy_above_hull_meV_per_atom": 97, "magnetic_order": "none"}, "notes_on_the_results": {"notes": ["Part of Y 4d lies far down, among the s bands, which pull its lower mark down to −7.1 eV, and can pull its centre too, which comes out at −2.11 eV, so neither is given as a value.", "Part of Sc 3d lies far down, among the s bands, which pull its lower mark down to −6.9 eV, and can pull its centre too, which comes out at −2.11 eV, so neither is given as a value.", "Within 1.5 eV of the Fermi level the density of states, per eV and atom and averaged over about 0.1 eV, is highest (1.38) at the lower end of that range. Within 1.5 eV of the Fermi level it is lowest (0.064) at −1.15 eV."]}, "run_times": {"this_property": ["Our DFT code, r²SCAN single point with density of states (24 atoms, 147 k-points, 845-point k-mesh for the density of states): 2.6 min on 16 vCPUs (Intel Xeon)."]}}